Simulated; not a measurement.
{"formula": "YPtAs", "space_group": "P6_3/mmc", "property": "surface energy and work function", "of": {"face": "(0 0 0 1)", "termination": "half a plane of Y, with Pt at 1.77 Å beneath it as cut"}, "method": {"name": "r²SCAN on a slab", "program": "dft", "known_error": "In our r²SCAN tests, work functions were 0.2 eV too low on average and up to 0.7 (37 faces of 16 crystals), and five elements' mean surface energies within 21% of measurement; compounds' are untested."}, "notes": ["The surface stress is rough: in our test on one face of a metal, it went from 0.8 to 1.9 N/m with the mesh and the thickness.", "The cut leaves half of one plane on each side, and a face that ends in a whole plane can have very different values.", "The cut breaks 19.0 Y–As (3.20 Å) and 19.0 Y–Pt (3.04 Å) bonds per nm², for the two new faces together.", "The slab is bare and stoichiometric. A learned potential (PET-OMat) chose its cut and starting positions, from which r²SCAN relaxed it. A reconstruction may have been missed, and no other thickness was tried.", "The values leave out spin–orbit coupling."], "structure": {"cell": {"a": 4.268, "c": 15.354}, "sites": [["Y", "2a", 0, 0, 0], ["Y", "2b", 0, 0, 0.25], ["Pt", "4f", "1/3", "2/3", 0.1346], ["As", "4f", "1/3", "2/3", 0.6172]], "relaxed_in": "r²SCAN", "starting_structure": "a calculated one from the Materials Project", "slab": {"atoms": 24, "thickness_A": 15.4, "surface_cell": {"a": 4.27, "b": 7.39, "gamma": 90.0}}}, "values": {"surface_energy_J_per_m2": 1.47, "work_function_eV": 2.18, "tensile_surface_stress_averaged_over_directions_N_per_m": -0.5, "outer_atoms_move_out_from_slab_middle_A": {"Y": -0.43}}, "ground_state": {"method": "r²SCAN", "program": "dft", "energy_above_hull_meV_per_atom": 0, "magnetic_order": "none"}, "notes_on_the_results": {"notes": ["Another cut of this face gives 1.42 J/m²."]}, "run_times": {"this_property": ["The learned potential PET-OMat, first guess at the structure, which DFT may not use (12 atoms): 14 s on 4 vCPUs (Intel Xeon).", "The learned potential PET-OMat, screening and relaxations of candidate slabs, 3 runs (at most 112 atoms): from 31 s (1 face) to 5.8 min (14 faces) on 16 vCPUs, summing to 7.4 min.", "r²SCAN relaxation in a fixed cell, 4 runs (cell with vacuum): from 39 s (24 atoms, 45 k-points, 6 steps) to 76 s (48 atoms, 18 k-points, 5 steps) on 16 vCPUs (AMD EPYC), summing to 3.8 min.", "r²SCAN single point, 7 runs: from 37 s (12 atoms, 936 k-points) to 90 s (12 atoms, 975 k-points) on 16 vCPUs (AMD EPYC), summing to 6.4 min.", "Together these used 4.7 vCPU-hours.", "These runs were for 4 cuts of its faces together."]}}